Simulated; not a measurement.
{"formula": "SrSi2O5", "space_group": "Cmce", "property": "surface energy and band edges", "of": {"face": "(1 1 2)", "termination": "half a plane of O, with SiO2 at 0.13 Å beneath it as cut"}, "method": {"name": "r²SCAN on a slab, with HSE06 for the band edges that are marked so", "program": "dft", "known_error": "In our tests on ten faces, ionisation energies were on average 0.4 eV off in HSE06 and 0.8 in r²SCAN, and up to 1.1 and 1.7 too low (MgO), and seven faces' affinities 0.3 and 0.4 eV off on average, and up to 0.9 and 1.2; the surface energy is untested."}, "notes": ["Those differ slightly, which adds to the error of any difference between the runs, and can by itself fail a check.", "The band edges are the crystal's own, and leave out the face's states in the gap.", "The cut leaves half of one plane on each side, and a face that ends in a whole plane can have very different values.", "The cut breaks 20.7 Sr–O (2.63 to 3.00 Å) and 9.2 Si–O (1.73 to 1.93 Å) bonds per nm², for the two new faces together.", "The slab is bare and stoichiometric. A learned potential (PET-OMat) chose its cut and starting positions, from which r²SCAN relaxed it, with its middle held. A reconstruction may have been missed.", "The remaining notes are on the crystal's structure and ground state.", "The gap in r²SCAN is typically 20 to 30% too narrow, by our tests."], "caution": "Some of these results are doubtful; see the notes after them.", "structure": {"cell": {"a": 5.242, "b": 9.29, "c": 13.467}, "sites": [["Sr", "8f", 0, 0.1591, 0.0836], ["Si", "8f", 0, 0.008, 0.6381], ["Si", "8f", 0, 0.1764, 0.8172], ["O", "8e", 0.25, 0.2515, 0.25], ["O", "8f", 0, 0.0144, 0.7569], ["O", "8f", 0, 0.1626, 0.3977], ["O", "16g", 0.2455, 0.0924, 0.9066]], "relaxed_in": "r²SCAN", "starting_structure": "a measured one from the Crystallography Open Database", "slab": {"atoms": 160, "thickness_A": 18.9, "surface_cell": {"a": 5.33, "b": 16.27, "gamma": 90.6}}}, "values": {"surface_energy_J_per_m2": 0.63, "ionisation_energy_eV": 6.61, "electron_affinity_eV": 1.41, "ionisation_energy_hse06_eV": 7.43, "electron_affinity_hse06_eV": 1.19, "gap_at_face_eV": 4.49, "filled_surface_states_above_valence_top_eV": 0.34, "empty_surface_states_below_conduction_bottom_eV": 0.36, "tensile_surface_stress_averaged_over_directions_N_per_m": 0.9, "outer_atoms_move_out_from_slab_middle_A": {"O": {"least": 0.21, "greatest": 0.62}}}, "ground_state": {"method": "r²SCAN", "program": "dft", "energy_above_hull_meV_per_atom": 117, "magnetic_order": "none"}, "notes_on_the_results": {"notes": ["Relaxing moves O atoms by up to 2.3 Å, so the values are of a face that has rearranged, and may no longer end as it was cut.", "The surface energy isn't converged with thickness: a thinner slab gives 0.7 J/m².", "The remaining notes are on the crystal's structure and ground state.", "Learned potentials relaxed some other structures of this formula and put them higher, and DFT didn't calculate them, so one may still be lower."]}, "run_times": {"this_property": ["The learned potential PET-OMat, first guess at the structure, which DFT may not use (32 atoms): 12 s on 4 vCPUs (AMD EPYC).", "The learned potential PET-OMat, screening and relaxations of candidate slabs, 4 runs: from 4.1 min (at most 128 atoms, 1 face) to 13 min (at most 128 atoms, 12 faces) on 16 vCPUs (AMD EPYC), summing to 28 min.", "r²SCAN relaxation in a fixed cell, 6 runs (cell with vacuum): from 12 s (32 atoms, 16 k-points, 10 steps) to 1.8 min (160 atoms, 6 k-points, 8 steps) on 16 vCPUs (AMD EPYC), summing to 4.5 min.", "r²SCAN single point, 5 runs (32 atoms): from 8 s (9 k-points, cell with vacuum) to 17 s (56 k-points) on 4 vCPUs (AMD EPYC), summing to 64 s.", "r²SCAN single point, 7 runs (cell with vacuum): from 14 s (96 atoms, 3 k-points) to 89 s (160 atoms, 8 k-points) on 16 vCPUs (AMD EPYC), summing to 4.6 min.", "r²SCAN single point with band energies, 3 runs (cell with vacuum): from 38 s (64 atoms, 16 k-points, bands at 24 k-points) to 3.0 min (160 atoms, 8 k-points, bands at 22 k-points) on 16 vCPUs (AMD EPYC), summing to 6.2 min.", "r²SCAN single point with band energies, 2 runs (32 atoms, bands at 1 k-point): 9 s (24 k-points) and 10 s (32 k-points) on 4 vCPUs (AMD EPYC).", "HSE06 single point (32 atoms, 24 k-points): 17 s on 16 vCPUs (AMD EPYC).", "HSE06 single point, 3 runs (cell with vacuum): from 63 s (32 atoms, 9 k-points) to 42 min (96 atoms, 3 k-points) on 16 vCPUs (AMD EPYC), summing to 77 min.", "Together these used 32 vCPU-hours.", "These runs were for 3 cuts of its faces together."]}}